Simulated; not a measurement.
{"formula": "Ca2Au15Sn2", "space_group": "R-3m", "property": "optical response and colour of a metal", "method": {"name": "r²SCAN", "program": "dft", "known_error": "In our tests on 21 metals, its reflectance near 633 nm missed the measured one by 4 percentage points in the median, but by 19 to 28 in copper, TiN and AuAl₂, and in an earlier test by 38 in VN."}, "notes": ["The spectrum is that of independent particles, without local fields or spin–orbit coupling. The free electrons' damping isn't calculated, but taken as 0.1 eV. The transitions between bands are smeared by 0.1 eV, and their lifetimes, which would smooth peaks and dips, are left out.", "A reflectance is a flat surface's at normal incidence, and the colour is that of its mirror reflection in daylight. They and ε are means over polarisations. The film is free-standing and has that mean ε, and the sunlight is AM1.5G. The sphere is far smaller than the wavelength, and a value for a range is a mean over photon energy.", "r²SCAN puts the filled d bands of Au too high, so any transitions from them begin too low, in a true metal by some tenths of an eV.", "The lowest plasmon is taken as the first energy at which ε₁ rises through zero with an ε₂ under 2, or under 5 if that zero is sharp."], "structure": {"cell": {"a": 9.775, "c": 13.93}, "sites": [["Ca", "6c", 0, 0, 0.3561], ["Au", "9d", 0.5, 0, 0.5], ["Au", "18f", 0.3409, 0, 0], ["Au", "18h", 0.1627, 0.8373, 0.5029], ["Sn", "6c", 0, 0, 0.1025]], "relaxed_in": "r²SCAN", "starting_structure": "a calculated one from the Alexandria database"}, "values": {"unscreened_plasma_energy_of_free_electrons_eV": 4.35, "least_unscreened_plasma_energy_over_polarisations_eV": 3.89, "polarisation_of_plasmon_and_onset": "along c", "lowest_plasmon_eV": null, "interband_onset_eV": null, "reflectance_percent": {"450 nm": 52, "550 nm": 58, "633 nm": 67, "650 nm": 68}, "permittivity_at_633_nm": {"ε1": -9.9, "ε2": 14}, "interband_ε2": {"0.5 eV": 102, "0.75 eV": 49, "1 eV": 41, "1.25 eV": 33, "1.5 eV": 22, "2 eV": 13, "3 eV": 9.0, "5 eV": 5.0}, "plasmonic_quality_−ε1/ε2_at_633_nm": 0.71, "colour_CIELAB": {"L*": 82, "a*": 4, "b*": 6, "C*": 7}, "sunlight_absorbed_by_an_opaque_piece_percent": 32, "daylight_through_a_10_nm_film_percent": 33, "width_of_hyperbolic_range_eV": 0.0, "absorption_of_a_small_sphere_in_water_um2_per_um3": {"400 to 700 nm": 23, "700 to 1350 nm": 3.9}, "mean_interband_ε2_from_800_to_2500_nm": 43}, "ground_state": {"method": "r²SCAN", "program": "dft", "energy_above_hull_meV_per_atom": 35, "magnetic_order": "none"}, "notes_on_the_results": {"notes": ["The free electrons' plasma energy is 4.35 eV (3.9 across c and 5.1 along c). The plasmon is given for light polarised along c, where the crystal conducts best. That polarisation's ε₁ first rises through zero at 6.19 eV, but with an ε₂ of 3.0 that is too damped to count as a plasmon. With such a loss a zero counts only if its width is under a fifth of its energy, and this one's width is 1.66 eV. That polarisation has no plasmon up to 22 eV.", "For light polarised along c, the ε₂ of the transitions between bands is already over 1 at 0.3 eV, the lowest energy that is looked at, so no onset is given.", "At 633 nm, by axis, ε is −8.4 + 17i across c and −13 + 8.1i along c. Depending on the polarisation, it reflects 62% across c and 77% along c, a contrast of 14 points by the unrounded values.", "The absorption of a small sphere of it in water has no strong, clear peak between 0.5 and 5 eV, but rises to 94 μm² per μm³ by 5 eV. The sphere's plasmon needs ε₁ near −3.5 and a small ε₂.", "From 6.20 eV to 6.58 eV, ε₁ is negative for one polarisation and positive for another, and that is the widest of several such stretches. But to count as hyperbolic it has to be larger in size than ε₂ in both, and no such range is 0.05 eV wide. Within that stretch it comes nearest at 6.27 eV, where ε is −0.36 + 3.6i across c and 0.30 + 3.0i along c."]}, "run_times": {"this_property": ["r²SCAN single point with independent-particle optics (19 atoms, 175 k-points, 289 bands, k·p interpolation between the k-points): 5.6 min on 4 vCPUs (Intel Xeon)."]}}